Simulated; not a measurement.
{"formula": "PdS2", "space_group": "Pbca", "property": "relaxed structure and ground state", "method": {"name": "r²SCAN", "program": "dft", "in_general": "The crystal is relaxed with density functional theory in a plane-wave PAW code, using r²SCAN, a meta-GGA functional, with spin. DFT starts from a learned potential's guess (PET-MAD or PET-OMat) where that lies near the starting structure, and from the starting structure too where the guess goes far. A few collinear magnetic orders are tried wherever a moment survives, and the relaxation keeps the starting symmetry unless such an order lowers it. All this is at 0 K, for perfectly ordered crystals, without zero-point energy, spin–orbit coupling, a Hubbard U or long-range dispersion forces."}, "values": {"volume_Å3_per_atom": 20.06, "density_g_per_cm3": 4.71, "formation_energy_eV_per_atom": -0.344, "cohesive_energy_eV_per_atom": 3.68, "band_gap_eV": 0.37, "least_direct_gap_eV": 1.2, "magnetic_order": "none"}, "structure": {"cell": {"a": 5.48, "b": 5.568, "c": 7.89}, "sites": [["Pd", "4a", 0, 0, 0], ["S", "8c", 0.1048, 0.1106, 0.4213]], "relaxed_in": "r²SCAN", "starting_structure": "a measured one from the Crystallography Open Database", "before_relaxation": {"space_group": "Pbca", "cell": {"a": 5.46, "b": 5.541, "c": 7.531}, "sites": [["Pd", "4a", 0, 0, 0], ["S", "8c", 0.107, 0.112, 0.425]]}}, "measured": ["Measured at an unlisted temperature: a = 5.460 Å, b = 5.541 Å and c = 7.531 Å (Grønvold and Røst, Acta Crystallographica 10, 329, 1957; COD 2310589). The relaxed volume is 5.7% larger. In the measured cell, the relaxed fractional coordinates put every atom within 0.04 Å of its measured place."], "notes_on_the_results": {"notes": ["Relaxed PdS₂: space group Pbca, 12 atoms in the primitive cell, 20.06 Å³ per atom, 4.71 g/cm³", "Neighbours: Pd has 4 S (2 at 2.33 and 2 at 2.34 Å) [PdS₄ square, angles 87 to 93°]. S has 1 S at 2.09 Å and 2 Pd at 2.33 and 2.34 Å. The shortest Pd–Pd distance is 3.91 Å.", "The strongest bonds, judged by their lengths, form layers, and the shortest contact between those is Pd–S at 3.43 Å.", "Formation energy: −0.344 eV per atom, from fcc Pd (space group Fm-3m, ferromagnetic in r²SCAN, unlike the real metal; the moments lower it by about 10 meV per atom) and orthorhombic S₈ (space group Fddd).", "Magnetism: no moments survive from a start with parallel spins.", "Band gap (r²SCAN): 0.37 eV, indirect, from Γ to a point near k = (0.4, 0.46, 0). The least direct gap is 1.20 eV, at a point near k = (0.27, 0.01, 0). Here k is in the reciprocal axes of the conventional cell."]}, "run_times": {"this_calculation": ["r²SCAN single point, 2 runs (12 atoms): 17 s (36 k-points, spin-polarised) and 44 s (192 k-points) on 4 vCPUs.", "r²SCAN relaxation (12 atoms, 72 k-points, 9 steps): 71 s on 4 vCPUs (AMD EPYC).", "r²SCAN relaxation (12 atoms, 150 k-points, 2 steps): 4 s on 16 vCPUs (AMD EPYC).", "r²SCAN single point with band energies (12 atoms, 96 k-points, bands at 117 k-points): 6 s on 16 vCPUs (AMD EPYC).", "r²SCAN single point with band energies, 2 runs (12 atoms, 96 k-points): 10 s (bands at 27 k-points) and 12 s (bands at 37 k-points) on 4 vCPUs (AMD EPYC).", "Together these used 13 vCPU-minutes."]}}